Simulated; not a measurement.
{"formula": "PbBi6PtI12", "space_group": "R-3", "property": "effective masses", "method": {"name": "r²SCAN+rVV10 without spin–orbit coupling or phonons, as the bare bands' conductivity masses, averaged over each edge's carriers at 300 K", "program": "The DFT code and BoltzTraP2 26.3.1", "known_error": "Without spin–orbit coupling, masses in compounds of Tl, Pb, Bi, Po or At can be far off, and in our tests on two lead chalcogenides were about four times the measured ones or more."}, "notes": ["A carrier's mass is the harmonic mean over directions.", "The distance to the next band is the least at one k-point, among the states within 0.1 eV of the edge.", "Spin–orbit coupling on its heavy atoms can change the masses markedly.", "Coordinates of k are in the reciprocal axes of the conventional cell.", "The remaining notes are on the crystal's structure and ground state.", "The ground state's band edges weren't searched for again with spin–orbit coupling, so its gap with that may be too wide. The ground state's two gaps alone don't show whether spin–orbit coupling has inverted the bands.", "Without spin–orbit coupling, the gap in r²SCAN+rVV10 of a compound of Pb, Bi or Po can be far wider than the real one, as it is in PbTe and Bi₂Te₃.", "With spin–orbit coupling a gap in r²SCAN+rVV10 is usually too narrow, unless the bands are inverted, so it needn't be nearer the real one than the gap without."], "structure": {"cell": {"a": 15.948, "c": 11.006}, "sites": [["Pb", "3a", 0, 0, 0], ["Bi", "18f", 0.0544, 0.1603, 0.3595], ["Pt", "3b", 0, 0, 0.5], ["I", "18f", 0.0318, 0.6028, 0.1725], ["I", "18f", 0.0616, 0.1866, 0.8299]], "relaxed_in": "r²SCAN+rVV10", "starting_structure": "a calculated one from the Open Quantum Materials Database"}, "values": {"electron_mass_mₑ": 0.87, "electron_masses_by_direction_mₑ": {"in the ab plane": 1.0, "along c": 0.68}, "electron_density_of_states_mass_mₑ": 2.9, "effective_density_of_conduction_states_at_300_K_per_cm3": 1.2e+20, "conduction_bottom_at": "zone-boundary point k = (0.5, 0.5, 0)", "distance_to_the_next_conduction_band_eV": 0.0, "hole_mass_mₑ": 0.59, "hole_masses_by_direction_mₑ": {"in the ab plane": 0.44, "along c": 1.9}, "hole_density_of_states_mass_mₑ": 0.65, "effective_density_of_valence_states_at_300_K_per_cm3": 1.3e+19, "valence_top_at": "zone-boundary point k = (0, 1, 0.5)", "distance_to_the_next_valence_band_eV": 0.34}, "ground_state": {"method": "r²SCAN+rVV10", "program": "dft", "energy_above_hull_meV_per_atom": 0, "magnetic_order": "none"}, "run_times": {"this_property": ["r²SCAN+rVV10 single point with band energies, 6 runs (20 atoms, 3×3×3 k-mesh): from 14 s (bands at 16 k-points) to 2.3 min (bands at 320 k-points) on 16 vCPUs, summing to 8.3 min.", "BoltzTraP2, band interpolation and Boltzmann transport (20 atoms, 8 bands, 639 irreducible k-points): 13 s on 4 vCPUs (AMD EPYC).", "Together these used 2.2 vCPU-hours."]}}